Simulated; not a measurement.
{"formula": "FrMnF3", "space_group": "R-3m", "property": "Bader charges", "method": {"name": "r²SCAN+U (U = 1.7 eV on Mn), with Bader's analysis of the density", "program": "our DFT code", "known_error": "In our tests on over 100 crystals, our DFT code's and VASP's mean charges of an element differed by 0.01 e in the median, and by about 0.3 e at most, in perchlorates, where our DFT code's match a calculation with all the electrons."}, "notes": ["A Bader charge is not an oxidation state: in a salt it's usually smaller, and in an alloy it also counts how the atoms share the space.", "Our own script averages the atoms' charges, and gives any maximum of the density on a bond between two like atoms of a non-metal or metalloid to those atoms.", "The values leave out spin–orbit coupling.", "The remaining notes are on the crystal's structure and ground state.", "Nearly all the compounds of Fr from which the hull is built are copies of like elements' compounds, so a missing competing phase is likelier than usual.", "In our tests on five chlorides and bromides, the gap in r²SCAN with a U was up to 1.5 eV too narrow. We have tested no fluoride, whose gap may be several eV too narrow.", "r²SCAN+U can choose the wrong magnetic order, or give one to a crystal that really has none."], "caution": "The crystal's structure or ground state is in some doubt; see the notes after the results.", "structure": {"cell": {"a": 6.405, "c": 23.445}, "sites": [["Fr", "3a", 0, 0, 0], ["Fr", "6c", 0, 0, 0.213], ["Mn", "3b", 0, 0, 0.5], ["Mn", "6c", 0, 0, 0.3771], ["F", "9e", 0.5, 0, 0], ["F", "18h", 0.1431, 0.8569, 0.5599]], "relaxed_in": "r²SCAN+U (U = 1.7 eV on Mn)", "starting_structure": "a guess, made by putting other elements into another crystal's structure, with its cell estimated from like compounds, by learned potentials and a fit to DFT's volumes"}, "values": {"mean_charges_e": {"Fr": 0.94, "Mn": 1.62, "F": -0.85}, "mean_basin_volumes_Å3": {"Fr": 36.7, "Mn": 10.0, "F": 15.3}}, "ground_state": {"method": "r²SCAN+U", "program": "our DFT code", "energy_above_hull_meV_per_atom": 9, "magnetic_order": "antiferromagnetic"}, "notes_on_the_results": {"notes": ["The remaining notes are on the crystal's structure and ground state.", "The crystal lies 9 meV per atom above another structure of this formula, one built by analogy with a form of CsMnF₃, in space group P6_3/mmc."]}, "run_times": {"this_property": ["Our DFT code, r²SCAN+U single point with Bader charges (30 atoms, 98 k-points, spin-polarised): 79 s on 16 vCPUs (AMD EPYC)."]}}